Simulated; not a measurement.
{"formula": "HfTiSn", "space_group": "P4/nmm", "property": "Bader charges", "method": {"name": "r²SCAN, with Bader's analysis of the density", "program": "our DFT code", "known_error": "In our tests on over 100 crystals, our DFT code's and VASP's mean charges of an element differed by 0.01 e in the median, and by about 0.3 e at most, in perchlorates, where our DFT code's match a calculation with all the electrons."}, "notes": ["A Bader charge is not an oxidation state: in a salt it's usually smaller, and in an alloy it also counts how the atoms share the space.", "Our own script averages the atoms' charges, and gives any maximum of the density on a bond between two like atoms of a non-metal or metalloid to those atoms.", "Electrons between the atoms, as in an electride, count as an atom's unless the density has a maximum there.", "The values leave out spin–orbit coupling.", "The remaining notes are on the crystal's structure and ground state.", "r²SCAN can give a metal moments that are too large, or that the real one lacks, and can choose the wrong order."], "caution": "The crystal's structure or ground state is in some doubt; see the notes after the results.", "values": {"mean_charges_e": {"Hf": 1.21, "Ti": 0.78, "Sn": -1.99}, "mean_basin_volumes_Å3": {"Hf": 17.8, "Ti": 14.0, "Sn": 30.0}}, "structure": {"origin_choice": 2, "cell": {"a": 4.001, "c": 7.717}, "sites": [["Hf", "2c", 0.25, 0.25, 0.3584], ["Ti", "2a", 0.75, 0.25, 0], ["Sn", "2c", 0.25, 0.25, 0.7365]], "relaxed_in": "r²SCAN", "starting_structure": "a calculated one from the Alexandria database"}, "ground_state": {"method": "r²SCAN", "program": "our DFT code", "energy_above_hull_meV_per_atom": 23, "magnetic_order": "antiferromagnetic"}, "notes_on_the_results": {"notes": ["The remaining notes are on the crystal's structure and ground state.", "A non-collinear magnetic order, of which none was calculated, is likely to be lower.", "In its magnetic order, a distortion shifts atoms by up to 0.02 Å, which is averaged out in the structure that is given."]}, "run_times": {"this_property": ["Our DFT code, r²SCAN single point with Bader charges (24 atoms, 216 k-points, spin-polarised): 2.9 min on 16 vCPUs (Intel Xeon)."]}}